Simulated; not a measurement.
{"formula": "WCo3", "space_group": "Pm-3m", "property": "Bader charges", "method": {"name": "r²SCAN, with Bader's analysis of the density", "program": "our DFT code", "known_error": "In our tests on over 100 crystals, our DFT code's and VASP's mean charges of an element differed by 0.01 e in the median, and by about 0.3 e at most, in perchlorates, where our DFT code's match a calculation with all the electrons."}, "notes": ["A Bader charge is not an oxidation state: in a salt it's usually smaller, and in an alloy it also counts how the atoms share the space.", "Our own script averages the atoms' charges, and gives any maximum of the density on a bond between two like atoms of a non-metal or metalloid to those atoms.", "Electrons between the atoms, as in an electride, count as an atom's unless the density has a maximum there.", "The values leave out spin–orbit coupling.", "The remaining notes are on the crystal's structure and ground state.", "r²SCAN puts the magnetic metals Cr, Fe and Co too low in energy beside many of their compounds, so one that has been made can seem unstable, most of all where that element is among its competing phases.", "r²SCAN can give a metal moments that are too large, or that the real one lacks, and can choose the wrong order."], "values": {"mean_charges_e": {"W": 0.76, "Co": -0.25}, "mean_basin_volumes_Å3": {"W": 13.2, "Co": 10.7}}, "structure": {"cell": {"a": 3.565}, "sites": [["W", "1a", 0, 0, 0], ["Co", "3c", 0, 0.5, 0.5]], "relaxed_in": "r²SCAN", "starting_structure": "a calculated one from the Open Quantum Materials Database"}, "ground_state": {"method": "r²SCAN", "program": "our DFT code", "energy_above_hull_meV_per_atom": 147, "magnetic_order": "ferromagnetic"}, "notes_on_the_results": {"notes": ["The remaining notes are on the crystal's structure and ground state.", "Another structure of this formula, a measured one (COD 1524836) in space group P6_3/mmc, lies 59 meV per atom below the crystal."]}, "run_times": {"this_property": ["Our DFT code, r²SCAN single point with Bader charges (4 atoms, 5,488 k-points, spin-polarised): 34 s on 4 vCPUs (AMD EPYC)."]}}